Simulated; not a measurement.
{"formula": "Ni8Ga2P", "space_group": "Immm", "property": "orbital make-up of the electronic states", "method": {"name": "r²SCAN, with Löwdin's projections of the states", "program": "our DFT code", "known_error": "In our tests on 61 crystals, our DFT code and VASP agreed within 0.05 eV on a centre and 1 point on a share nine times in ten, but another choice of orbitals often changes a share by 10 to 60% of itself, and typically moves a centre by 0.1 eV, or by 0.3 for an early metal's d and 0.7 for a metal's p."}, "notes": ["Our DFT code projects the states on free atoms' orbitals, made orthogonal by Löwdin's method, and our own script averages over energy, so counts and shares are approximate.", "A shell's centre is the mean energy of the middle 80% of its filled states, over all its element's atoms, and its marks are the means around their 10% and 90% points. Its count includes its share of the bonds, so a formally empty shell has one too.", "Energies are from the Fermi level, and states are counted down to −12 eV, or −17 for Ga 4s, Ga 4p and P 3p. A shell may have gaps between its marks, so its centre is a mean and needn't be a level. Weight in a distant band can pull a mark far out, and the centre too.", "Densities of states are of both spins, and are converged to about 5%, except beside narrow peaks and in dips. Those at the Fermi level are averaged over about 0.1 eV, so beside a steep edge they take in its tail.", "The rest of the states lies in shells that aren't named, such as most elements' outer s, or in no orbital, as between the atoms. Most metals' empty p shells aren't projected on, so their neighbours' counts and shares take in part of that weight."], "structure": {"cell": {"a": 4.01, "b": 5.108, "c": 12.089}, "sites": [["Ni", "4g", 0, 0.2476, 0], ["Ni", "4i", 0, 0, 0.1825], ["Ni", "8l", 0, 0.244, 0.361], ["Ga", "4j", 0.5, 0, 0.3171], ["P", "2b", 0, 0.5, 0.5]], "relaxed_in": "r²SCAN", "starting_structure": "a calculated one from the Alexandria database"}, "values": {"filled_shells": {"Ni 3d": {"electrons_per_atom": 8.9, "centre_eV": -1.95, "lower_mark_eV": -3.8, "upper_mark_eV": -0.6}, "Ga 4s": {"electrons_per_atom": 1.3, "centre_eV": -7.78, "lower_mark_eV": -9.7, "upper_mark_eV": -3.8}, "Ga 4p": {"electrons_per_atom": 2.7, "centre_eV": -4.05, "lower_mark_eV": -7.2, "upper_mark_eV": -1.6}, "P 3p": {"electrons_per_atom": 3.8, "centre_eV": -5.78, "lower_mark_eV": -7.3, "upper_mark_eV": -2.2}}, "states_at_the_fermi_level_per_eV_per_atom": 0.56, "mean_states_per_eV_per_atom_in_ranges_from_the_fermi_level": {"−1.5 to 0 eV": 1.82, "−0.3 to 0 eV": 0.76, "0 to 0.3 eV": 0.53, "0 to 1.5 eV": 0.4}, "shares_at_the_fermi_level_percent": {"Ni 3d": 79, "Ga 4p": 9, "P 3p": 4, "Ga 4s": 1, "the rest": 7}, "states_at_the_fermi_level_per_eV_per_atom_of_its_element": {"Ni 3d": 0.6, "Ga 4s": 0.037, "Ga 4p": 0.26, "P 3p": 0.27}}, "ground_state": {"method": "r²SCAN", "program": "our DFT code", "energy_above_hull_meV_per_atom": 79, "magnetic_order": "none"}, "notes_on_the_results": {"notes": ["Within 1.5 eV of the Fermi level the density of states, per eV and atom and averaged over about 0.1 eV, is highest (2.75) at −0.90 eV. Within 1.5 eV of the Fermi level it is lowest (0.30) at the upper end of that range."]}, "run_times": {"this_property": ["Our DFT code, r²SCAN single point with density of states (11 atoms, 9×9×9 k-mesh, 17×17×17 k-mesh for the density of states): 1.9 min on 16 vCPUs (Intel Xeon)."]}}